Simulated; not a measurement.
{"formula": "Ba8As5F", "space_group": "I-4", "property": "spin–orbit splittings at the band edges", "method": {"name": "r²SCAN with spin–orbit coupling", "program": "dft", "known_error": "In our tests on 11 semiconductors with no atom heavier than tellurium, r²SCAN's split-off energies were typically 5% under the measured ones (in Carrier and Wei, arXiv:cond-mat/0403409), while its gaps are usually too narrow, and its spin splittings have had only one test against measurement (Sakano et al., arXiv:1205.3005)."}, "notes": ["The bands, and so the gap, were made self-consistent with spin–orbit coupling, with no atom moved.", "The remaining notes are on the crystal's structure and ground state.", "The gap in r²SCAN+rVV10 is typically 20 to 30% too narrow, by our tests."], "structure": {"cell": {"a": 9.773, "c": 9.941}, "sites": [["Ba", "8g", 0.0672, 0.1889, 0.3039], ["Ba", "8g", 0.0714, 0.3142, 0.9306], ["As", "2a", 0, 0, 0], ["As", "8g", 0.1263, 0.2475, 0.621], ["F", "2c", 0, 0.5, 0.25]], "relaxed_in": "r²SCAN+rVV10", "starting_structure": "a calculated one from the Alexandria database"}, "values": {"r²SCAN_gap_without_the_coupling_eV": 1.19, "r²SCAN_gap_with_the_coupling_eV": 1.13, "valence_top_at": "Γ", "conduction_bottom_at": "Γ", "valence_spin_splitting_meV": 0, "valence_spin_splitting_coefficient_α_eV_Å": "under 0.05", "conduction_spin_splitting_meV": 0, "conduction_spin_splitting_coefficient_α_eV_Å": "under 0.05"}, "ground_state": {"method": "r²SCAN+rVV10", "program": "dft", "energy_above_hull_meV_per_atom": 36, "magnetic_order": "none"}, "notes_on_the_results": {"notes": ["Without the coupling, neither edge is a threefold level that lies clear of the other bands, so no split-off energy is given.", "Spins at the valence edge: the band's two branches lie within 1 meV of each other. Near Γ they have no splitting that is linear in k, or one with a coefficient under 0.05 eV Å. The fit gives about 0.008, which is too small to be resolved here.", "Spins at the conduction edge: the band's two branches lie within 1 meV of each other. Near Γ they have no splitting that is linear in k, or one with a coefficient under 0.05 eV Å. The fit gives about 0.016, which is too small to be resolved here."]}, "run_times": {"this_property": ["r²SCAN single point, 2 runs (14 atoms): 15 s (3×3×3 k-mesh) and 28 s (96 k-points) on 4 vCPUs (AMD EPYC).", "r²SCAN single point with band energies (14 atoms, 3×3×3 k-mesh, bands at 34 k-points): 16 s on 16 vCPUs (AMD EPYC).", "r²SCAN single point with band energies (14 atoms, 3×3×3 k-mesh, bands at 3 k-points): 16 s on 4 vCPUs (AMD EPYC).", "r²SCAN+SOC single point with band energies (14 atoms, 3×3×3 k-mesh, with a search for the band edges over many further k-points): 68 s on 16 vCPUs (AMD EPYC).", "Together these used 26 vCPU-minutes."]}}